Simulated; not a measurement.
{"formula": "MnGa6", "space_group": "P2_1/m", "property": "Bader charges", "method": {"name": "r²SCAN, with Bader's analysis of the density", "program": "our DFT code", "known_error": "In our tests on over 100 crystals, our DFT code's and VASP's mean charges of an element differed by 0.01 e in the median, and by about 0.3 e at most, in perchlorates, where our DFT code's match a calculation with all the electrons."}, "notes": ["Sites are numbered by element in the order of the structure's list, and are given only where an element's atoms differ by 0.05 e or more.", "A Bader charge is not an oxidation state: in a salt it's usually smaller, and in an alloy it also counts how the atoms share the space.", "Our own script averages the atoms' charges, and gives any maximum of the density on a bond between two like atoms of a non-metal or metalloid to those atoms.", "Electrons between the atoms, as in an electride, count as an atom's unless the density has a maximum there.", "The remaining notes are on the crystal's structure and ground state.", "r²SCAN can give a metal moments that are too large, or that the real one lacks, and can choose the wrong order."], "caution": "The crystal's structure or ground state is in some doubt; see the notes after the results.", "structure": {"cell": {"a": 4.942, "b": 8.391, "c": 6.123, "beta": 105.05}, "sites": [["Mn", "2e", 0.0374, 0.25, 0.1061], ["Ga", "2e", 0.5295, 0.25, 0.0957], ["Ga", "2e", 0.7409, 0.25, 0.6976], ["Ga", "4f", 0.1592, 0.0267, 0.8482], ["Ga", "4f", 0.2823, 0.0911, 0.4661]], "relaxed_in": "r²SCAN", "starting_structure": "a calculated one from the Alexandria database"}, "values": {"mean_charges_e": {"Mn": 0.2, "Ga": -0.03}, "charges_of_unlike_sites_e": {"Ga1": -0.07, "Ga2": 0.05, "Ga3": -0.05, "Ga4": -0.05}, "mean_basin_volumes_Å3": {"Mn": 13.0, "Ga": 18.3}}, "ground_state": {"method": "r²SCAN", "program": "our DFT code", "energy_above_hull_meV_per_atom": 104, "magnetic_order": "antiferromagnetic"}, "notes_on_the_results": {"notes": ["The remaining notes are on the crystal's structure and ground state.", "The crystal's relaxation began in space group Cmcm with 14 atoms in the primitive cell, and didn't keep that symmetry.", "Against the structure on which the magnetic orders were first compared, the lowest one's relaxation strains the crystal by up to 11.8% and shifts atoms by up to 1.19 Å."]}, "run_times": {"this_property": ["Our DFT code, r²SCAN single point with Bader charges (28 atoms, 200 k-points, spin-polarised): 3.5 min on 16 vCPUs (AMD EPYC)."]}}